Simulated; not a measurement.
{"formula": "BaFe2Si2O7", "space_group": "P2_1/c", "property": "orbital make-up of the electronic states", "method": {"name": "r²SCAN+U (U = 2.5 eV on Fe), with Löwdin's projections of the states", "program": "our DFT code", "known_error": "In our tests on eleven compounds of Cr to Ni, VASP's U, which acts on other orbitals than our DFT code's, gave the d states 1 to 9 points more of the valence edge, in one made the lowest empty state another band's, and moved the d states' centre up by up to 0.4 eV and the anion's p down by up to 0.6 in the five where those were compared, while another choice of orbitals often changes a share by 10 to 60% of itself."}, "notes": ["Our DFT code projects the states on free atoms' orbitals, made orthogonal by Löwdin's method, and our own script averages over energy, so counts and shares are approximate.", "A shell's centre is the mean energy of the middle 80% of its filled states, over all its element's atoms, and its marks are the means around their 10% and 90% points. Its count includes its share of the bonds, so a formally empty shell has one too.", "What a shell has below the lowest energy that is counted, as in the 2s bands of N, O and F, is left out, so its count can be short.", "Energies are from the valence-band top, and states are counted down to −12 eV, or −17 for Ba 5p. A shell may have gaps between its marks, so its centre is a mean and needn't be a level. Weight in a distant band can pull a mark far out, and the centre too.", "The U lowers the filled states of the shell that it acts on and raises the empty ones, so these figures depend on its size.", "The shares of the highest filled and the lowest empty state are means over any states that are degenerate with them. Those within 0.3 eV can differ, since a flatter band nearby can outweigh that state.", "The rest of the states lies in shells that aren't named, such as most elements' outer s, or in no orbital, as between the atoms. At the lowest empty state it is so large that the named shells are a poor description. Most metals' empty p shells aren't projected on, so their neighbours' counts and shares take in part of that weight.", "The empty d shell of Ba is projected on for the shares, and not for the counts.", "The d shell of Ba is wide enough to take in part of the neighbours' states, so its weight in the filled states can be too high.", "These states are calculated without spin–orbit coupling, which would split Ba 5p.", "The remaining notes are on the crystal's structure and ground state.", "In our tests on oxides, the gap in r²SCAN with a U missed measured ones by 0.5 eV on average, and was about as often too wide as too narrow.", "r²SCAN+U can choose the wrong magnetic order, or give one to a crystal that really has none."], "caution": "The crystal's structure or ground state is in some doubt; see the notes after the results.", "structure": {"cell": {"a": 7.519, "b": 13.752, "c": 7.115, "beta": 118.43}, "sites": [["Ba", "4e", 0.0135, 0.1446, 0.207], ["Fe", "4e", 0.461, 0.0038, 0.2067], ["Fe", "4e", 0.4961, 0.7433, 0.3046], ["Si", "4e", 0.2235, 0.1076, 0.7967], ["Si", "4e", 0.2219, 0.6161, 0.8794], ["O", "4e", 0.0103, 0.6213, 0.9015], ["O", "4e", 0.2187, 0.5163, 0.7616], ["O", "4e", 0.2237, 0.7107, 0.7421], ["O", "4e", 0.2452, 0.1848, 0.9789], ["O", "4e", 0.2733, -0.0034, 0.8851], ["O", "4e", 0.3739, 0.1283, 0.6954], ["O", "4e", 0.4114, 0.6229, 0.1195]], "relaxed_in": "r²SCAN+U (U = 2.5 eV on Fe)", "starting_structure": "a calculated one from the Materials Project"}, "values": {"filled_shells": {"Ba 5p": {"electrons_per_atom": 5.9, "centre_eV": -12.22, "lower_mark_eV": -12.3, "upper_mark_eV": -11.5}, "Fe 3d": {"electrons_per_atom": 6.2, "centre_eV": -3.54, "lower_mark_eV": -6.2, "upper_mark_eV": -0.5}, "Si 3p": {"electrons_per_atom": 0.9, "centre_eV": -5.93, "lower_mark_eV": -7.8, "upper_mark_eV": -3.5}, "O 2p": {"electrons_per_atom": 5.2, "centre_eV": -4.39, "lower_mark_eV": -7.1, "upper_mark_eV": -2.2}}, "shares_within_0.3_eV_of_the_valence_band_top_percent": {"Fe 3d": 90, "O 2p": 7, "the rest": 2}, "shares_within_0.3_eV_of_the_conduction_band_bottom_percent": {"Fe 3d": 65, "O 2p": 4, "Ba 5d": 1, "the rest": 29}, "shares_of_the_highest_filled_state_percent": {"Fe 3d": 91, "O 2p": 6, "the rest": 3}, "shares_of_the_lowest_empty_state_percent": {"Fe 3d": 4, "O 2p": 3, "Ba 5d": 2, "the rest": 91}}, "ground_state": {"method": "r²SCAN+U", "program": "our DFT code", "energy_above_hull_meV_per_atom": 0, "magnetic_order": "ferrimagnetic"}, "notes_on_the_results": {"notes": ["The highest energy at which Ba 5p holds most of the states is −12.09 eV, and the next band begins 2.80 eV above that.", "The remaining notes are on the crystal's structure and ground state.", "Its opposed Fe moments are equal, as in an antiferromagnet, and it counts as ferrimagnetic only because no symmetry relates their sites.", "The electrons with a U may settle in several states, and this is the lowest that a search found in this cell."]}, "run_times": {"this_property": ["Our DFT code, r²SCAN+U single point with density of states, 2 runs (48 atoms, 48 k-points, 324-point k-mesh for the density of states, spin-polarised): 11 to 12 min each on 16 vCPUs (Intel Xeon).", "Of these, the runs added for the analysis of the shells (methods run: r²SCAN+U) used 2.9 vCPU-hours.", "Of these, the runs added for the analysis of the band edges (methods run: r²SCAN+U) used 3.3 vCPU-hours.", "A calculation may also rest on runs that weren't added for it."]}}